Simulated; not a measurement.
{"formula": "Cs2UOCl5", "space_group": "I4mm", "property": "relaxed structure and formation energy", "method": {"name": "r²SCAN+U (U = 1 eV on uranium)", "program": "dft", "known_error": "On oxides and halides of Ce and uranium in our tests, it missed measured formation enthalpies by 0.04 eV per atom on average."}, "notes": ["A learned potential took the relaxation's first steps, and DFT finished it. No distortion of lower symmetry was looked for, except any that an order of spins or orbitals brings, so the crystal may be unstable against one.", "The values with spin–orbit coupling rest on a further run, with no atom moved and the spins started along c. All the others leave it out.", "The hull is built from a list of measured and predicted phases of these elements, in the same method. Most of those were relaxed by a learned potential and then loosely by DFT, which in a few left the potential's cell as it was.", "The energies of the metals with a U, and of O₂, F₂ and Cl₂, each have a shift that is fitted to measured formation enthalpies.", "A label such as Cl1 counts that element's sites, in the structure's order.", "The formation energy is relative to bcc Cs, uranium's fitted energy, O₂'s fitted energy and Cl₂'s fitted energy.", "Our list of phases has no other structure of this formula, so none was compared.", "The moments on uranium are the spins alone, without the orbital moment, which opposes the spin and is usually as large or larger. The real moments on uranium, and their order, may be quite different, or they may vanish.", "Uranium has no stable isotope, so this crystal is radioactive.", "The formation energy isn't corrected for spin–orbit coupling.", "In our tests on UO₂, CeO₂ and CeF₃, the gap in r²SCAN+U was about 1 to 3 eV too narrow (against the measured gaps in Chen and Kaltsoyannis, J. Phys. Chem. C 126, 11426, 2022; Lukens et al., Chemical Science, 2023; and Itoh et al., Journal of Luminescence, 2009).", "With spin–orbit coupling a gap in r²SCAN+U is usually too narrow, so it needn't be nearer the real one than the gap without.", "r²SCAN+U can choose the wrong magnetic order, or give one to a crystal that really has none."], "caution": "Some of these results are doubtful; see the notes after them.", "values": {"formation_energy_eV_per_atom": -2.363, "energy_above_hull_meV_per_atom": 27, "band_gap_eV": 2.26, "gap_is_direct": true, "least_direct_gap_eV": 2.26, "density_g_per_cm3": 3.91, "volume_Å3_per_atom": 32.89, "magnetic_order": "ferromagnetic", "kind_of_order_is_decided_in_this_method": false, "net_moment_μB_per_formula_unit": 1.0, "band_gap_with_spin_orbit_eV": 1.9, "dimensions_of_bonding": 3, "is_polar": true, "nearest_neighbours_Å": {"U–O": 1.81, "U–Cl": 2.59, "Cs–Cl": 3.71}, "neighbours": {"Cs": "10 Cl (4 at 3.71, 4 at 3.72 and 2 at 3.79 Å) and 2 O at 3.85 Å [CsCl₁₀O₂ cuboctahedron]", "U": "1 O at 1.81 Å and 5 Cl (1 at 2.59 and 4 at 2.65 Å) [UOCl₅ octahedron, uneven bonds]", "O": "1 U at 1.81 Å and 4 Cs at 3.85 Å", "Cl1": "1 U at 2.59 Å and 4 Cs at 3.79 Å", "Cl2": "1 U at 2.65 Å and 4 Cs (2 at 3.71 and 2 at 3.72 Å)"}, "lowest_mixture_of_other_formulas": [{"formula": "Cs2UCl6", "space_group": "P-3m1", "share_of_atoms": 0.5, "formation_energy_eV_per_atom": -2.285, "structure_is_from": "the Materials Project"}, {"formula": "Cs2UO2Cl4", "space_group": "C2/m", "share_of_atoms": 0.5, "formation_energy_eV_per_atom": -2.495, "structure_is_from": "the Materials Project"}], "energy_above_that_mixture_meV_per_atom": 27}, "structure": {"cell": {"a": 7.586, "c": 10.29}, "sites": [["Cs", "4b", 0, 0.5, 0], ["U", "2a", 0, 0, 0.2399], ["O", "2a", 0, 0, 0.0638], ["Cl", "2a", 0, 0, 0.4916], ["Cl", "8c", 0.2467, 0.2467, 0.2498]], "relaxed_in": "r²SCAN+U (U = 1 eV on uranium)", "before_relaxation": {"source": "a calculated one from the Alexandria database", "space_group": "I4mm", "cell": {"a": 7.73, "c": 10.544}, "sites": [["Cs", "4b", 0, 0.5, 0], ["U", "2a", 0, 0, 0.2414], ["O", "2a", 0, 0, 0.0669], ["Cl", "2a", 0, 0, 0.4878], ["Cl", "8c", 0.242, 0.242, 0.2499]]}}, "notes_on_the_results": {"notes": ["Another state ties with parallel spins, which are shown by convention.", "The magnetic order is undecided, since the lowest states are too close to rank with confidence. The spins lie 7.4 Å or more apart and hardly couple, so they would be paramagnetic at all but the lowest temperatures.", "Occupations of the f shells' natural orbitals, out of 1 for each spin, with U = 1 eV on uranium: U, majority 1.00, 0.39, 0.19 × 2, 0.08 × 2, 0.04 and minority 0.30, 0.15 × 2, 0.07 × 2, 0.04, 0.00. These 5f orbitals are found without spin–orbit coupling, which would mix them, so the real states are combinations of them.", "The electrons with a U may settle in several states, and this is the lowest that a search found in this cell.", "The band gap is direct, at the zone-boundary point k = (0.5, 0, 0.5). Both edges of the gap belong to the majority spin. The valence bands are as high at the zone-boundary point k = (0.5, 0.5, 0.5), to within 0.01 eV. Here k is in the reciprocal axes of the conventional cell."]}, "run_times": {"relaxation_and_ground_state": ["The learned potential PET-OMat, first guess at the structure, which DFT may not use (9 atoms): 8 s on 4 vCPUs (AMD EPYC).", "r²SCAN+U single point, 11 runs: from 7 s (9 atoms, 16 k-points, spin-polarised, light settings) to 81 s (9 atoms, 5×5×5 k-mesh, spin-polarised) on 4 vCPUs, summing to 5.5 min.", "r²SCAN+U single point (18 atoms, 64 k-points, spin-polarised): 16 s on 16 vCPUs (AMD EPYC).", "r²SCAN+U search for the lowest filling of the orbitals, 2 runs (9 atoms, 2×2×2 k-mesh, spin-polarised, light settings): 15 to 16 s each on 4 vCPUs (Intel Xeon).", "r²SCAN+U relaxation (9 atoms, 3×3×3 k-mesh, spin-polarised, 6 steps): 53 s on 4 vCPUs (AMD EPYC).", "r²SCAN+U single point with band energies, 2 runs (9 atoms, 128 k-points, spin-polarised): 34 s (bands at 37 k-points) and 40 s (bands at 32 k-points) on 16 vCPUs (Intel Xeon).", "r²SCAN+U single point with band energies (9 atoms, 3×3×3 k-mesh, bands at 13 k-points, spin-polarised): 28 s on 4 vCPUs (AMD EPYC).", "r²SCAN+U+SOC single point with band energies, 2 runs (9 atoms, 3×3×3 k-mesh): 31 s (bands at 13 k-points) and 81 s (with a search for the band edges over many further k-points) on 16 vCPUs.", "Together these used 84 vCPU-minutes."]}}